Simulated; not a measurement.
{"formula": "Sm3RuO7", "space_group": "Amm2", "property": "phonon spectrum", "method": {"name": "harmonic phonons by finite displacements in r²SCAN", "program": "Our DFT code for the forces and phonopy 4.13 for the interpolation, with our own scripts for the force constants and sums", "known_error": "In our tests of r²SCAN on magnetic insulators, mostly with a U, the highest optical frequency at Γ, without any longitudinal shift, was typically 1% from the measured one and at worst 35% (17 crystals), and the entropy, which lacks the spins' part, up to 22% too low (4)."}, "notes": ["The force constants are from frozen waves at 8 distinct wavevectors, on a superlattice that is at least 13 Å across.", "Its magnetic state has less symmetry than its space group, as has any distortion that comes with it, which can split modes, and where it makes two kinds of one named point, the softer is listed.", "The LO–TO splitting is from Born charges and ε∞ found by perturbation theory in our DFT code with PBEsol+U, on the crystal as relaxed in PBEsol+U, with a U of 3.5 eV on Ru, so the longitudinal modes and the highest frequency are less sure than the rest.", "The sums over the modes are given whether or not the crystal survives to each temperature, and leave out anharmonicity, thermal expansion and the spins' part.", "The sums also lack the part of the 4f electrons that are held in the core.", "An instability between the calculated wavevectors could be missed, as could a weak one to a uniform strain.", "The Debye temperature is that of a Debye spectrum with the same mean frequency, and can lie far from the usual one, which rests on the sound waves.", "The dispersion's lines are in the reciprocal axes of the conventional cell, and run from Γ up to the wave that doubles the primitive cell. A point with * is interpolated, which is least sure for the lowest branches, and can make a real mode imaginary. At ζ = 0 the longitudinal modes have their shift for that direction. The moments make some equivalent directions unlike. Each line is only one of those, and its indices don't say which.", "Wavevectors q are in the reciprocal axes of the conventional cell. After ≡ comes the shortest equivalent one.", "Our tests of these vibrations against measurement had no crystal with a partly filled 4f shell in the core.", "The remaining notes are on the crystal's structure and ground state.", "Sm is calculated as trivalent, with its 4f electrons held in the core, so their moment and levels are left out. Its PAW file is pslibrary's, regenerated with an added f projector that was set by agreement with VASP.", "Sm's empty 4f level may really lie below the conduction band, and narrow the gap.", "r²SCAN can choose the wrong magnetic order, or give one to a crystal that really has none."], "caution": "The crystal's structure or ground state is in some doubt; see the notes after the results.", "structure": {"cell": {"a": 7.431, "b": 10.722, "c": 7.449}, "sites": [["Sm", "4c", 0.2475, 0, 0], ["Sm", "4d", 0, 0.2196, 0.3357], ["Sm", "4e", 0.5, 0.2268, 0.7306], ["Ru", "4c", 0.2515, 0, 0.537], ["O", "2a", 0, 0, 0.4583], ["O", "2b", 0.5, 0, 0.6264], ["O", "4d", 0, 0.1336, 0.0583], ["O", "4e", 0.5, 0.1312, 0.0069], ["O", "8f", 0.2117, 0.126, 0.7279], ["O", "8f", 0.2927, 0.1287, 0.3638]], "relaxed_in": "r²SCAN", "starting_structure": "a measured one from the Crystallography Open Database"}, "values": {"has_imaginary_modes": false, "highest_frequency_cm-1": 763, "optical_frequencies_at_gamma_cm-1": [71, 76, 78, 87, 90, 93, 109, 116, 132, 134, 137, 141, 148, 154, 156, 166, 171, 182, 193, 202, 207, 224, 263, 266, 270, 272, 278, 303, 305, 310, 331, 331, 345, 347, 347, 364, 366, 367, 377, 384, 388, 391, 398, 403, 420, 423, 443, 457, 472, 477, 487, 496, 497, 511, 548, 571, 572, 586, 594, 615, 641, 692, 763], "frequencies_at_zone_boundary_cm-1": {"q = (0, 1/2, 1/2)": [23, 37, 66, 70, 72, 78, 86, 97, 109, 112, 120, 121, 132, 135, 142, 149, 152, 162, 166, 176, 180, 197, 206, 217, 218, 251, 266, 274, 282, 294, 304, 309, 313, 320, 336, 337, 340, 358, 365, 366, 373, 380, 387, 391, 400, 414, 416, 423, 434, 442, 453, 458, 480, 493, 503, 530, 539, 557, 583, 583, 600, 612, 627, 674, 709, 760], "q = (1/2, 1/2, 1/2)": [24, 29, 73, 74, 87, 94, 98, 100, 107, 113, 116, 124, 131, 138, 142, 145, 160, 170, 181, 183, 184, 195, 202, 210, 219, 220, 262, 288, 291, 291, 305, 312, 316, 322, 325, 334, 347, 349, 368, 376, 381, 383, 388, 402, 408, 410, 417, 419, 424, 433, 458, 459, 477, 483, 516, 518, 546, 557, 567, 575, 621, 636, 649, 651, 736, 749], "q = (0, 0, 1) ≡ (0, 1, 0)": [53, 66, 80, 81, 87, 87, 93, 98, 98, 110, 111, 121, 122, 135, 143, 144, 151, 153, 161, 169, 170, 182, 193, 229, 231, 257, 269, 277, 278, 293, 302, 304, 308, 314, 320, 327, 357, 365, 366, 366, 374, 385, 386, 398, 406, 408, 415, 423, 435, 444, 445, 477, 478, 503, 515, 537, 542, 560, 565, 590, 591, 612, 651, 693, 704, 759], "q = (1/2, 0, 0)": [54, 56, 63, 76, 84, 85, 86, 98, 110, 121, 122, 123, 130, 136, 143, 149, 152, 154, 156, 162, 197, 198, 211, 218, 219, 220, 263, 277, 286, 301, 308, 312, 317, 322, 330, 352, 357, 368, 368, 371, 376, 379, 381, 393, 395, 404, 410, 421, 434, 440, 445, 470, 474, 502, 515, 517, 528, 547, 548, 559, 618, 626, 632, 651, 743, 749], "q = (1/2, 0, 1) ≡ (1/2, 1, 0)": [61, 71, 74, 84, 89, 91, 102, 103, 104, 107, 115, 122, 123, 133, 138, 145, 146, 148, 163, 169, 202, 203, 210, 213, 217, 220, 260, 272, 275, 297, 308, 311, 315, 323, 330, 338, 352, 362, 367, 368, 372, 391, 392, 404, 408, 415, 419, 421, 425, 434, 441, 468, 480, 491, 519, 520, 545, 547, 582, 587, 632, 637, 641, 660, 735, 751]}, "dispersion_cm-1": {"(ζ, 0, 0)": {"ζ = 0": [0, 0, 0, 71, 76, 78, 87, 90, 93, 109, 116, 132, 134, 137, 141, 148, 155, 156, 166, 171, 182, 193, 202, 207, 224, 263, 266, 272, 278, 303, 305, 310, 323, 331, 331, 347, 347, 353, 364, 367, 377, 384, 386, 391, 398, 403, 420, 423, 435, 443, 460, 472, 477, 487, 496, 511, 532, 548, 571, 572, 586, 615, 641, 680, 692, 763], "ζ = 1/4*": [31, 40, 62, 69, 70, 80, 91, 93, 100, 111, 123, 126, 131, 136, 144, 144, 156, 160, 161, 175, 183, 190, 199, 210, 222, 259, 264, 266, 285, 303, 306, 309, 318, 335, 340, 342, 352, 353, 361, 371, 374, 382, 384, 392, 402, 403, 420, 422, 431, 439, 451, 473, 476, 500, 501, 513, 534, 544, 557, 566, 602, 623, 636, 663, 717, 761], "ζ = 1/2": [54, 56, 63, 76, 84, 85, 86, 98, 110, 121, 122, 123, 130, 136, 143, 149, 152, 154, 156, 162, 197, 198, 211, 218, 219, 220, 263, 277, 286, 301, 308, 312, 317, 322, 330, 352, 357, 368, 368, 371, 376, 379, 381, 393, 395, 404, 410, 421, 434, 440, 445, 470, 474, 502, 515, 517, 528, 547, 548, 559, 618, 626, 632, 651, 743, 749]}, "(0, ζ, 0)": {"ζ = 0": [0, 0, 0, 71, 76, 78, 87, 91, 93, 109, 121, 132, 136, 137, 141, 148, 154, 156, 166, 171, 184, 193, 207, 219, 229, 263, 266, 270, 272, 278, 305, 310, 328, 331, 332, 345, 347, 352, 364, 366, 377, 384, 385, 388, 391, 403, 420, 423, 443, 445, 457, 472, 487, 496, 497, 499, 534, 548, 572, 586, 594, 615, 616, 685, 692, 763], "ζ = 1/2*": [48, 53, 68, 72, 79, 85, 90, 92, 101, 108, 116, 122, 131, 132, 140, 146, 149, 156, 158, 164, 168, 204, 219, 220, 220, 262, 266, 270, 277, 282, 305, 308, 320, 326, 336, 338, 349, 356, 363, 367, 371, 379, 387, 392, 395, 406, 423, 426, 435, 446, 454, 467, 483, 501, 505, 518, 538, 554, 567, 580, 601, 613, 635, 690, 698, 761], "ζ = 1": [53, 66, 80, 81, 87, 87, 93, 98, 98, 110, 111, 121, 122, 135, 143, 144, 151, 153, 161, 169, 170, 182, 193, 229, 231, 257, 269, 277, 278, 293, 302, 304, 308, 314, 320, 327, 357, 365, 366, 366, 374, 385, 386, 398, 406, 408, 415, 423, 435, 444, 445, 477, 478, 503, 515, 537, 542, 560, 565, 590, 591, 612, 651, 693, 704, 759]}, "(0, 0, ζ)": {"ζ = 0": [0, 0, 0, 71, 76, 82, 87, 90, 93, 109, 116, 134, 134, 141, 141, 154, 156, 166, 171, 182, 187, 194, 202, 207, 224, 263, 266, 270, 272, 281, 303, 310, 313, 331, 331, 345, 347, 347, 364, 366, 367, 377, 384, 388, 395, 398, 420, 423, 442, 457, 470, 477, 482, 496, 497, 511, 515, 556, 571, 586, 594, 615, 641, 644, 704, 763], "ζ = 1/2*": [20, 45, 50, 59, 72, 82, 99, 102, 106, 110, 113, 123, 130, 140, 146, 153, 157, 159, 159, 177, 185, 189, 210, 213, 220, 260, 260, 276, 282, 289, 297, 304, 317, 322, 336, 338, 352, 364, 366, 366, 376, 379, 382, 387, 403, 412, 418, 422, 433, 443, 455, 460, 472, 488, 504, 539, 541, 565, 567, 588, 591, 614, 645, 666, 705, 761], "ζ = 1": [53, 66, 80, 81, 87, 87, 93, 98, 98, 110, 111, 121, 122, 135, 143, 144, 151, 153, 161, 169, 170, 182, 193, 229, 231, 257, 269, 277, 278, 293, 302, 304, 308, 314, 320, 327, 357, 365, 366, 366, 374, 385, 386, 398, 406, 408, 415, 423, 435, 444, 445, 477, 478, 503, 515, 537, 542, 560, 565, 590, 591, 612, 651, 693, 704, 759]}}, "density_of_states": {"bin_width_cm-1": 40, "percent_of_modes": [1, 5, 10, 10, 7, 5, 4, 7, 7, 9, 8, 5, 4, 4, 4, 3, 2, 1, 1, 1]}, "mean_frequency_cm-1": 322, "mean_frequency_by_element_cm-1": {"Sm": 135, "Ru": 264, "O": 410}, "debye_temperature_of_the_mean_frequency_K": 617, "widest_gap_cm-1": 0, "zero_point_energy_meV_per_atom": 59.8, "vibrational_free_energy_meV_per_atom": {"50 K": 59, "100 K": 57, "200 K": 46, "298 K": 27, "600 K": -68, "1000 K": -251}, "vibrational_entropy_J_per_K_mol_atoms": {"50 K": 2.0, "100 K": 6.3, "200 K": 14.9, "298 K": 22.1, "600 K": 37.5, "1000 K": 49.7}, "isochoric_heat_capacity_J_per_K_mol_atoms": {"50 K": 3.8, "100 K": 8.9, "200 K": 16.2, "298 K": 19.9, "600 K": 23.4, "1000 K": 24.4}, "isochoric_specific_heat_at_298_K_J_per_g_K": 0.329, "mean_on_site_force_constant_N_per_m": {"Sm": 209, "Ru": 547, "O": 181}, "rms_displacement_along_one_axis_at_298_K_Å": {"Sm": 0.079, "Ru": 0.063, "O": 0.096}, "rms_displacement_along_one_axis_at_0_K_Å": {"Sm": 0.033, "Ru": 0.03, "O": 0.058}, "rms_displacement_by_axis_at_298_K_Å": {"Sm": {"a": 0.067, "b": 0.068, "c": 0.098}, "Ru": {"a": 0.052, "b": 0.053, "c": 0.081}, "O": {"a": 0.078, "b": 0.091, "c": 0.115}}}, "ground_state": {"method": "r²SCAN", "program": "our DFT code", "energy_above_hull_meV_per_atom": 0, "magnetic_order_without_4f_moments": "antiferromagnetic"}, "notes_on_the_results": {"notes": ["The optical frequencies at Γ are without the shift of the longitudinal modes, which takes none above the highest.", "The zone's boundary is listed only where a wave doubles the cell. The softest mode there has 73% of its kinetic energy on Sm and 18% on O, and moves the atoms mostly along c.", "The spectrum has no gap wider than 6 cm⁻¹.", "The forces are those of its calculated antiferromagnetic order at 0 K.", "The remaining notes are on the crystal's structure and ground state.", "The crystal's relaxation began in space group Cmcm with 22 atoms in the primitive cell, and didn't keep that symmetry.", "The pattern of the opposed spins is in doubt, since the order that was lowest in rougher runs seems to lack a change of structure by which the ground state gained. In rougher runs, whose k-points may differ, another magnetic order lies only 1.8 meV per Ru above the one that is given, and has a gap in r²SCAN that is about 0.3 eV narrower.", "Without a U, the gap in r²SCAN of a compound with moments on an open d shell can be several times too narrow.", "The ground state leaves out spin–orbit coupling, which is strong on Ru, and can change or remove the moments, and with them the order and any gap."]}, "run_times": {"this_property": ["Our DFT code, r²SCAN single point, 323 runs (spin-polarised): from 81 s (44 atoms, 64 k-points) to 7.6 min (88 atoms, 32 k-points) on 16 vCPUs, summing to 18 h.", "Our DFT code, PBEsol+U single point, 2 runs (44 atoms, spin-polarised): 47 s (24 k-points) and 91 s (75 k-points) on 16 vCPUs (AMD EPYC).", "Our DFT code, PBEsol+U relaxation (44 atoms, 24 k-points, spin-polarised, 7 steps): 5.4 min on 16 vCPUs (Intel Xeon).", "Our DFT code, PBEsol+U single point with band energies, 3 runs (44 atoms, 75 k-points, spin-polarised): from 2.0 min (bands at 17 k-points) to 8.0 min (bands at 70 k-points) on 16 vCPUs, summing to 14 min.", "Our DFT code, PBEsol+U DFPT permittivity and Born charges with their ground state (44 atoms, 45 k-points, 96-point k-mesh for the field's response in a reduced basis, spin-polarised): 13 min on 32 vCPUs (AMD EPYC).", "phonopy, phonon spectrum and thermal properties from given force constants (22 atoms): 7 s on 4 vCPUs (AMD EPYC).", "phonopy, phonon density of states from given force constants (22 atoms): 4 s on 4 vCPUs (AMD EPYC).", "phonopy, phonon dispersion from given force constants (22 atoms): 2 s on 4 vCPUs (AMD EPYC).", "Together these used 297 vCPU-hours."]}}